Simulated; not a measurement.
{"formula": "TlSrSBr", "space_group": "R3m", "property": "relaxed structure and formation energy", "method": {"name": "r²SCAN+rVV10", "program": "our DFT code", "known_error": "On layered crystals in our tests, it missed measured formation enthalpies by 0.08 eV per atom and volumes by 1.9% on average. Its competing phases and elements may have used any of our builds. Put on one zero, their energies agreed within 0.13 meV per atom in nine of ten, but about one magnetic run in fifty ended in another state."}, "notes": ["A learned potential took the relaxation's first steps, and DFT finished it. No distortion of lower symmetry was looked for, except any that an order of spins or orbitals brings, so the crystal may be unstable against one.", "The values with spin–orbit coupling rest on a further run, with no atom moved. All the others leave it out. In our tests on six compounds, our DFT code and VASP differed by 0.01 eV per atom on average in the coupling's effect on the formation energy.", "The hull is built from a list of measured and predicted phases of these elements, in the same method. Most of those were relaxed by a learned potential and then loosely by DFT, which in a few left the potential's cell as it was.", "Without spin–orbit coupling, which lowers free atoms of Tl, Pb, Bi and Po, the cohesive energy is too high.", "Our list of phases has no other structure of this formula, so none was compared.", "Without spin–orbit coupling, the gap in r²SCAN+rVV10 of a halide of Tl or Pb is typically about 10% too narrow.", "With spin–orbit coupling a gap in r²SCAN+rVV10 is usually too narrow, so it needn't be nearer the real one than the gap without."], "values": {"formation_energy_eV_per_atom": -1.675, "energy_above_hull_meV_per_atom": 47, "cohesive_energy_eV_per_atom": 3.89, "band_gap_eV": 2.96, "gap_is_direct": false, "least_direct_gap_eV": 3.04, "density_g_per_cm3": 5.26, "volume_Å3_per_atom": 31.86, "magnetic_order": "none", "formation_energy_with_spin_orbit_eV_per_atom": -1.637, "band_gap_with_spin_orbit_eV": 2.78, "least_direct_gap_with_spin_orbit_eV": 2.9, "dimensions_of_bonding": 2, "is_polar": true, "nearest_neighbours_Å": {"Sr–S": 2.93, "Tl–S": 3.06, "Sr–Br": 3.1}, "neighbours": {"Tl": "3 S at 3.06 Å [TlS₃ trigonal pyramid]", "Sr": "3 S at 2.93 Å and 3 Br at 3.10 Å [SrS₃Br₃ octahedron, angles 88 to 95°]", "S": "3 Sr at 2.93 Å and 3 Tl at 3.06 Å", "Br": "3 Sr at 3.10 Å"}, "lowest_mixture_of_other_formulas": [{"formula": "TlBr", "space_group": "Pm-3m", "share_of_atoms": 0.5, "formation_energy_eV_per_atom": -0.954, "structure_is_from": "the Materials Project"}, {"formula": "SrS", "space_group": "Fm-3m", "share_of_atoms": 0.5, "formation_energy_eV_per_atom": -2.489, "structure_is_from": "the Materials Project"}], "energy_above_that_mixture_meV_per_atom": 47}, "structure": {"cell": {"a": 4.302, "c": 23.847}, "sites": [["Tl", "3a", 0, 0, 0], ["Sr", "3a", 0, 0, 0.193], ["S", "3a", 0, 0, 0.5914], ["Br", "3a", 0, 0, 0.7822]], "relaxed_in": "r²SCAN+rVV10", "before_relaxation": {"source": "a calculated one from the Alexandria database", "space_group": "R3m", "cell": {"a": 4.376, "c": 24.453}, "sites": [["Tl", "3a", 0, 0, 0], ["Sr", "3a", 0, 0, 0.1965], ["S", "3a", 0, 0, 0.5932], ["Br", "3a", 0, 0, 0.7877]]}}, "notes_on_the_results": {"notes": ["Through its 3 S, Tl shares edges with 3 Sr, and corners with 6 Tl (Tl–S–Tl 89°) and 3 Sr. Through its 3 S and 3 Br, Sr shares edges with 3 Tl and 6 Sr, and corners with 3 Tl.", "The strongest bonds, judged by their lengths, form layers, and the shortest contact between those is Tl–Br at 3.71 Å.", "The formation energy is relative to hcp Tl, fcc Sr (ferromagnetic in r²SCAN+rVV10, unlike the real metal; the moments lower that metal by about 8 meV per Sr atom), orthorhombic S₈ and solid Br₂.", "No moments survive from a start with parallel spins.", "The band gap is indirect, from the zone-boundary point k = (0, 0, 1.5) to the zone-boundary point k = (0.5, 0, 0.5). The least direct gap lies at the zone-boundary point k = (0, 0, 1.5). Here k is in the reciprocal axes of the conventional cell."]}, "run_times": {"relaxation_and_ground_state": ["The learned potential PET-MAD, first guess at the structure, which DFT may not use (4 atoms): 12 s on 4 vCPUs (AMD EPYC).", "Our DFT code, r²SCAN+rVV10 single point, 2 runs (4 atoms): 5 s (49 k-points) and 8 s (81 k-points, spin-polarised) on 4 vCPUs (Intel Xeon).", "Our DFT code, r²SCAN+rVV10 relaxation, 2 runs (4 atoms): 11 s (81 k-points, 6 steps) and 16 s (392 k-points, 3 steps) on 4 vCPUs (Intel Xeon).", "Our DFT code, r²SCAN+rVV10 single point with band energies, 2 runs (4 atoms, 81 k-points): 4 s (bands at 8 k-points) and 8 s (bands at 50 k-points) on 4 vCPUs.", "Our DFT code, r²SCAN+rVV10+SOC single point with band energies (4 atoms, 49 k-points, bands at 8 k-points): 8 s on 4 vCPUs (Intel Xeon).", "Our DFT code, r²SCAN+rVV10+SOC single point with band energies (4 atoms, 49 k-points, with a search for the band edges over many further k-points): 7 s on 16 vCPUs (Intel Xeon).", "Together these used 6.7 vCPU-minutes."]}}